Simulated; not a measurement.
{"formula": "HfS3", "space_group": "Cmcm", "property": "large polarons", "method": {"name": "r²SCAN+rVV10, by Fröhlich's model and Feynman's solution of it, from the band masses, the Born charges and the vibrations at Γ, with the response to a field in r²SCAN", "program": "dft", "known_error": "In our tests on six simple semiconductors and halides, the electrons' coupling lay within 20% of the value that follows from measurements in five (listed by Devreese, arXiv:cond-mat/0004497) and was half of it in CuCl (whose measured phonon we took from memory), and holes, edges of d or f bands and compounds of Pb, Bi or Po weren't tested."}, "notes": ["Spin–orbit coupling is left out. Where an edge is made of the levels of Hf, other than s levels, it can change that carrier's mass severalfold, and the other values change with the mass.", "Masses are in electron masses, at the polar phonons' energy from each band edge, and α is the Fröhlich coupling. The model leaves out short-range forces, which can trap a carrier whatever its α.", "Here k is in the reciprocal vectors of the cell that is given.", "The remaining notes are on the crystal's structure and ground state.", "The gap in r²SCAN+rVV10 is typically 20 to 30% too narrow, by our tests."], "caution": "Some of these results are doubtful; see the notes after them.", "structure": {"cell": {"a": 5.1, "b": 18.193, "c": 3.596}, "sites": [["Hf", "4c", 0, 0.1742, 0.25], ["S", "4c", 0, 0.7239, 0.25], ["S", "8g", 0.2042, 0.9111, 0.25]], "relaxed_in": "r²SCAN+rVV10", "starting_structure": "a calculated one from the Alexandria database"}, "values": {"electron_frohlich_coupling": 0.74, "electron_polaron_binding_meV": 25, "electron_polaron_mass_m_e": 0.76, "hole_frohlich_coupling": 0.887, "hole_polaron_binding_meV": 30, "hole_polaron_mass_m_e": 1.2, "mean_longitudinal_polar_phonon_meV": 34}, "ground_state": {"method": "r²SCAN+rVV10", "program": "dft", "energy_above_hull_meV_per_atom": 8, "magnetic_order": "none"}, "notes_on_the_results": {"notes": ["ε∞ is 6.60 and ε₀ is 9.68, and 1/ε∞ − 1/ε₀, as a mean over directions, is 0.0440. The longitudinal polar modes that screen most lie between 30 and 36 meV.", "Electrons, at the zone-boundary point k = (0, 1, 0): the conductivity mass is 0.63, and α uses ⟨√m⟩² = 0.82. Summed over the polar modes, α is 0.74, and with a mean phonon of 34 meV the length √(ħ/2mω) is 11.7 Å. The polaron is bound by 25.3 meV, and its mass is 0.76. With the band's anisotropy, the coupling is taken to add to the polaron's mass as α = 1.09 would in a round band. By direction and band, the masses run from about 0.29 to 3.5 or more, so one mass stands for them only roughly.", "Holes, at the zone-boundary point k = (0, 1, 0): the conductivity mass is 0.98, and α uses ⟨√m⟩² = 1.1. Summed over the polar modes, α is 0.89, and with a mean phonon of 34 meV the length √(ħ/2mω) is 10.1 Å. The polaron is bound by 30.5 meV, and its mass is 1.2. With the band's anisotropy, the coupling is taken to add to the polaron's mass as α = 1.08 would in a round band. By direction and band, the masses run from about 0.61 to 3.0 or more, so one mass stands for them only roughly.", "With so narrow a calculated gap, ε∞ and a light band's mass can be far off, and the polarons' values with them.", "The remaining notes are on the crystal's structure and ground state.", "The crystal lies 8 meV per atom above another structure of this formula, one from the Materials Project in space group P2_1/m."]}, "run_times": {"this_property": ["r²SCAN+rVV10 finite-difference Γ-point phonons with their ground state (8 atoms, 140 k-points): 42 s on 16 vCPUs (AMD EPYC).", "r²SCAN DFPT permittivity and Born charges with their ground state (8 atoms, 140 k-points, 480-point k-mesh for the density and further k-points of its own for the field's response): 40 s on 16 vCPUs (AMD EPYC).", "r²SCAN+rVV10 single point with band energies (8 atoms, 60 k-points, bands at 56 k-points): 11 s on 4 vCPUs (AMD EPYC).", "Together these used 23 vCPU-minutes."]}}